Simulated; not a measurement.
{"formula": "CaRh2B2", "space_group": "Fddd", "property": "phonon spectrum", "method": {"name": "harmonic phonons by finite displacements in r²SCAN", "program": "The DFT code for the forces and phonopy 4.13 for the interpolation, with our own scripts for the force constants and sums", "known_error": "In our tests on crystals that r²SCAN makes metals without moments, the entropy at 298 K was typically 2% from the measured one and at worst 13% too low (13 crystals), the highest optical frequency at Γ, without any longitudinal shift, typically 4% and at worst 14% (14), and the zone's boundary wasn't tested."}, "notes": ["The force constants are from frozen waves at 5 distinct wavevectors, on a superlattice that is at least 10 Å across.", "The electrons are smeared by 0.15 eV, which weakens any anomaly that comes from the Fermi surface.", "The sums over the modes are given whether or not the crystal survives to each temperature, and leave out anharmonicity, thermal expansion and the electrons' part.", "The k-points can move a metal's low modes far: in our tests a denser mesh raised one by half in one metal, and made a large imaginary one real in another.", "An instability that the Fermi surface causes between the calculated wavevectors could be missed, as could a weak one to a uniform strain.", "The Debye temperature is that of a Debye spectrum with the same mean frequency, and can lie far from the usual one, which rests on the sound waves.", "The dispersion's lines are in the reciprocal axes of the conventional cell, and run from Γ up to the wave that doubles the primitive cell. A point with * is interpolated, which is least sure for the lowest branches, and can make a real mode imaginary.", "Wavevectors q are in the reciprocal axes of the conventional cell."], "structure": {"origin_choice": 2, "cell": {"a": 5.922, "b": 9.225, "c": 10.515}, "sites": [["Ca", "8a", 0.125, 0.125, 0.125], ["Rh", "16g", 0.125, 0.125, 0.4946], ["B", "16f", 0.125, 0.4489, 0.125]], "relaxed_in": "r²SCAN", "starting_structure": "a measured one from the Crystallography Open Database"}, "values": {"has_imaginary_modes": false, "highest_frequency_cm-1": 796, "optical_frequencies_at_gamma_cm-1": [111, 123, 142, 160, 162, 163, 180, 181, 197, 211, 215, 237, 252, 267, 287, 318, 332, 348, 405, 452, 488, 516, 553, 646, 668, 678, 796], "frequencies_at_zone_boundary_cm-1": {"q = (1/2, 1/2, 1/2)": [72, 88, 104, 125, 130, 157, 158, 172, 175, 180, 188, 196, 198, 217, 221, 224, 255, 282, 326, 350, 354, 381, 480, 492, 520, 533, 658, 691, 707, 748], "q = (1, 0, 0)": [82, 82, 145, 145, 156, 156, 156, 156, 177, 177, 179, 179, 220, 220, 222, 222, 244, 244, 333, 333, 366, 366, 504, 504, 513, 513, 674, 674, 720, 720], "q = (0, 0, 1)": [85, 85, 110, 110, 145, 145, 162, 162, 171, 171, 177, 177, 205, 205, 216, 216, 280, 280, 339, 339, 352, 352, 481, 481, 526, 526, 666, 666, 740, 740], "q = (0, 1, 0)": [93, 93, 108, 108, 133, 133, 165, 165, 182, 182, 196, 196, 219, 219, 234, 234, 256, 256, 318, 318, 382, 382, 490, 490, 545, 545, 658, 658, 733, 733]}, "dispersion_cm-1": {"(ζ, 0, 0)": {"ζ = 0": [0, 0, 0, 111, 123, 142, 160, 162, 163, 180, 181, 197, 211, 215, 237, 252, 267, 287, 318, 332, 348, 405, 452, 488, 516, 553, 646, 668, 678, 796], "ζ = 1/2*": [89, 93, 105, 112, 143, 149, 156, 163, 164, 181, 184, 195, 205, 213, 218, 227, 265, 279, 329, 339, 368, 378, 481, 492, 510, 534, 644, 698, 702, 755], "ζ = 1": [82, 82, 145, 145, 156, 156, 156, 156, 177, 177, 179, 179, 220, 220, 222, 222, 244, 244, 333, 333, 366, 366, 504, 504, 513, 513, 674, 674, 720, 720]}, "(0, ζ, 0)": {"ζ = 0": [0, 0, 0, 111, 123, 142, 160, 162, 163, 180, 181, 197, 211, 215, 237, 252, 267, 287, 318, 332, 348, 405, 452, 488, 516, 553, 646, 668, 678, 796], "ζ = 1/2*": [52, 55, 107, 110, 130, 153, 156, 161, 166, 177, 185, 199, 202, 210, 243, 254, 254, 278, 316, 327, 358, 401, 465, 498, 522, 555, 648, 666, 694, 776], "ζ = 1": [93, 93, 108, 108, 133, 133, 165, 165, 182, 182, 196, 196, 219, 219, 234, 234, 256, 256, 318, 318, 382, 382, 490, 490, 545, 545, 658, 658, 733, 733]}, "(0, 0, ζ)": {"ζ = 0": [0, 0, 0, 111, 123, 142, 160, 162, 163, 180, 181, 197, 211, 215, 237, 252, 267, 287, 318, 332, 348, 405, 452, 488, 516, 553, 646, 668, 678, 796], "ζ = 1/2*": [46, 46, 91, 111, 133, 152, 153, 161, 164, 174, 178, 189, 211, 216, 223, 236, 272, 284, 325, 334, 346, 387, 463, 488, 517, 544, 666, 673, 679, 783], "ζ = 1": [85, 85, 110, 110, 145, 145, 162, 162, 171, 171, 177, 177, 205, 205, 216, 216, 280, 280, 339, 339, 352, 352, 481, 481, 526, 526, 666, 666, 740, 740]}}, "density_of_states": {"bin_width_cm-1": 40, "percent_of_modes": [0, 3, 7, 12, 18, 12, 6, 2, 8, 4, 0, 2, 7, 5, 0, 0, 5, 5, 3, 1]}, "mean_frequency_cm-1": 312, "mean_frequency_by_element_cm-1": {"Ca": 164, "Rh": 195, "B": 503}, "debye_temperature_of_the_mean_frequency_K": 598, "widest_gap_cm-1": 89, "branch_groups": [{"branches": 18, "range_cm-1": [0, 287], "kinetic_energy_percent": {"Rh": 64, "Ca": 33}}, {"branches": 4, "range_cm-1": [316, 405], "kinetic_energy_percent": {"B": 93}}, {"branches": 4, "range_cm-1": [452, 555], "kinetic_energy_percent": {"B": 95}}, {"branches": 4, "range_cm-1": [644, 796], "kinetic_energy_percent": {"B": 97}}], "zero_point_energy_meV_per_atom": 58.0, "vibrational_free_energy_meV_per_atom": {"50 K": 58, "100 K": 56, "200 K": 45, "298 K": 26, "600 K": -71, "1000 K": -256}, "vibrational_entropy_J_per_K_mol_atoms": {"50 K": 1.4, "100 K": 5.9, "200 K": 15.2, "298 K": 22.6, "600 K": 38.0, "1000 K": 50.2}, "isochoric_heat_capacity_J_per_K_mol_atoms": {"50 K": 3.5, "100 K": 9.8, "200 K": 16.8, "298 K": 20.1, "600 K": 23.5, "1000 K": 24.4}, "isochoric_specific_heat_at_298_K_J_per_g_K": 0.376, "mean_on_site_force_constant_N_per_m": {"Ca": 68, "Rh": 281, "B": 178}, "rms_displacement_along_one_axis_at_298_K_Å": {"Ca": 0.098, "Rh": 0.065, "B": 0.085}, "rms_displacement_along_one_axis_at_0_K_Å": {"Ca": 0.053, "Rh": 0.032, "B": 0.061}, "rms_displacement_by_axis_at_298_K_Å": {"Ca": {"a": 0.094, "b": 0.086, "c": 0.113}, "Rh": {"a": 0.069, "b": 0.062, "c": 0.065}, "B": {"a": 0.095, "b": 0.078, "c": 0.081}}}, "ground_state": {"method": "r²SCAN", "program": "dft", "energy_above_hull_meV_per_atom": 0, "magnetic_order": "none"}, "notes_on_the_results": {"notes": ["The zone's boundary is listed only where a wave doubles the cell. The softest mode there has 90% of its kinetic energy on Rh. Rh moves furthest."]}, "run_times": {"this_property": ["r²SCAN single point (10 atoms, 768 k-points): 41 s on 4 vCPUs (Intel Xeon).", "r²SCAN single point, 40 runs: from 20 s (10 atoms, 768 k-points) to 2.1 min (20 atoms, 384 k-points) on 16 vCPUs, summing to 29 min.", "phonopy, phonon spectrum and thermal properties from given force constants (10 atoms): 2 s on 4 vCPUs (AMD EPYC).", "phonopy, phonon density of states from given force constants (10 atoms): 2 s on 4 vCPUs (AMD EPYC).", "phonopy, phonon dispersion from given force constants (10 atoms): 2 s on 4 vCPUs (AMD EPYC).", "Together these used 7.9 vCPU-hours."]}}